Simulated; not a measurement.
{"formula": "Hg(NO3)I", "space_group": "Pnma", "property": "surface energy and band edges", "of": {"face": "(0 0 1)", "termination": "I, with 2 O at 0.38 Å beneath it as cut"}, "method": {"name": "r²SCAN+rVV10 on a slab, with HSE06 for the band edges that are marked so", "program": "dft", "known_error": "In our tests on ten faces, ionisation energies were on average 0.4 eV off in HSE06 and 0.8 in r²SCAN, and up to 1.1 and 1.7 too low (MgO), and seven faces' affinities 0.3 and 0.4 eV off on average, and up to 0.9 and 1.2; the surface energy is untested."}, "notes": ["Layers, chains or molecules can stay where the learned potential left them, with forces under the limit, so the outer atoms' moves are unsure.", "The cut breaks no bond between nearest neighbours.", "The slab is bare and stoichiometric. A learned potential (PET-OMat) chose its cut and starting positions, from which r²SCAN+rVV10 relaxed it, with its middle held. A reconstruction may have been missed.", "The values leave out spin–orbit coupling.", "The remaining notes are on the crystal's structure and ground state.", "The gap in r²SCAN+rVV10 is typically 20 to 30% too narrow, by our tests."], "values": {"surface_energy_J_per_m2": 0.11, "cleavage_energy_meV_per_A2": 13.8, "ionisation_energy_eV": 6.83, "electron_affinity_eV": 4.09, "ionisation_energy_hse06_eV": 7.35, "electron_affinity_hse06_eV": 3.73, "gap_at_face_eV": 2.74, "tensile_surface_stress_averaged_over_directions_N_per_m": 0.1, "outer_atoms_move_out_from_slab_middle_A": {"I": 0.04}}, "structure": {"cell": {"a": 7.268, "b": 5.248, "c": 12.547}, "sites": [["Hg", "4c", 0.0949, 0.25, 0.2351], ["N", "4c", 0.071, 0.25, 0.845], ["I", "4c", 0.3727, 0.25, 0.0932], ["O", "4c", 0.4376, 0.25, 0.72], ["O", "8d", 0.1354, 0.0423, 0.8765]], "relaxed_in": "r²SCAN+rVV10", "starting_structure": "a calculated one from the Materials Project", "slab": {"atoms": 48, "thickness_A": 25.1, "surface_cell": {"a": 5.25, "b": 7.27, "gamma": 90.0}}}, "ground_state": {"method": "r²SCAN+rVV10", "program": "dft", "energy_above_hull_meV_per_atom": 0, "magnetic_order": "none"}, "run_times": {"this_property": ["The learned potential PET-OMat, first guess at the structure, which DFT may not use (24 atoms): 10 s on 4 vCPUs (AMD EPYC).", "The learned potential PET-OMat, screening and relaxations of candidate slabs, 3 runs (at most 128 atoms): from 5.4 min (1 face) to 21 min (14 faces) on 16 vCPUs (AMD EPYC), summing to 32 min.", "r²SCAN+rVV10 relaxation in a fixed cell, 7 runs (cell with vacuum): from 21 s (24 atoms, 12 k-points, 5 steps) to 4.2 min (144 atoms, 3 k-points, 9 steps) on 16 vCPUs (Intel Xeon), summing to 15 min.", "r²SCAN+rVV10 single point, 5 runs (24 atoms): from 15 s (6 k-points, cell with vacuum) to 25 s (12 k-points, cell with vacuum) on 4 vCPUs (Intel Xeon), summing to 98 s.", "r²SCAN+rVV10 single point, 7 runs (cell with vacuum): from 22 s (48 atoms, 12 k-points) to 82 s (144 atoms, 3 k-points) on 16 vCPUs (Intel Xeon), summing to 5.6 min.", "r²SCAN+rVV10 single point with band energies, 3 runs (cell with vacuum): from 63 s (48 atoms, 12 k-points, bands at 22 k-points) to 3.8 min (144 atoms, 3 k-points, bands at 11 k-points) on 16 vCPUs (Intel Xeon), summing to 7.2 min.", "r²SCAN+rVV10 single point with band energies, 2 runs (24 atoms, bands at 1 k-point): 16 s (18 k-points) and 21 s (30 k-points) on 4 vCPUs (Intel Xeon).", "HSE06 single point with band energies (24 atoms, 30 k-points, bands at 3 k-points): 32 s on 32 vCPUs (AMD EPYC).", "HSE06 single point, 2 runs (cell with vacuum): 24 s (24 atoms, 6 k-points) and 2.0 min (96 atoms, 2 k-points) on 16 vCPUs.", "Together these used 17 vCPU-hours.", "These runs were for 4 cuts of its faces together."]}}